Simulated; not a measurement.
{"molecule": "RhI", "what": "The cross section and rate for the ionisation of rhodium monoiodide by electrons, with its polarisability, in the gas", "formula": "IRh", "about": "Each species is calculated as one molecule in vacuum, in its lowest form found. Molecules are chosen to fill series, and some have never been made.", "series": ["The ions of MI, in the gas", "The ions of RhX, in the gas", "The ions of RhIₙ, in the gas", "The ions of RhI(CO)ₙ, in the gas"], "method": {"structure": "The lowest form found of the neutral, a triplet, from starts that the learned potential OrbMol-v2 proposed. It was relaxed in ωB97X-D3(BJ), in PySCF.", "cross_section": "The binary-encounter-Bethe (BEB) model of Kim and Rudd (Phys. Rev. A 50, 3954), a formula with no fitted constant, on the binding and kinetic energies of Hartree–Fock orbitals from PySCF 2.15.1. Those are in def2-TZVP. The level with the largest share (92%) of the orbital that ωB97X-D3(BJ)'s ion lacks is moved to ωB97M-V's vertical ionisation energy, as is any that lies above that, and the others keep Hartree–Fock's energies, which are often too deep. The rates depend strongly on those levels, so they're rougher than the peak. It's the total over all the ions that a collision gives, but leaves out excitation followed by autoionisation. Orbitals of like energies are listed together. Atoms beyond Ne have that basis uncontracted, and SBKJC core potentials, after Huo and Kim (Chem. Phys. Lett. 319, 576). Ionisation from those cores is left out.", "on_G₀W₀'s_levels": "The same sum, on ωB97X-D3(BJ)'s orbitals in that basis, with their binding energies from PySCF's G₀W₀ (density-fitted, by analytic continuation), and with no level moved. Each estimates a band of the photoelectron spectrum, without spin–orbit coupling, though beyond about 20 eV a real band often breaks up into satellites. Levels that DFT puts deeper than 40 eV only keep DFT's energies, and are marked so. A level's make-up is Löwdin's, in the free atoms' orbitals. Each spin has levels of its own, which only roughly stand for the ion's multiplets.", "dipole_and_polarisability": "ωB97M-V without its VV10 term, in PySCF, with all electrons in x2c-TZVPPall and diffuse functions. The polarisability is the electronic part alone, from the dipole in small static fields."}, "checks_against_measurements": ["On 1 measured peak cross section of a transition metal's compound, BEB on Hartree–Fock's levels is off by 0.30 Å² (2.0%), but that is too few to judge. BEB on G₀W₀'s levels is off by 9.7%.", "The rates, and the cross sections away from the peak, aren't checked.", "On 23 measured first photoelectron bands of transition metals' compounds (mostly closed shells), G₀W₀ is off by a mean of 0.25 eV (2.6%) and at most 0.7 eV, which passes the limit of 5% that was set beforehand. Their deeper levels aren't checked.", "On 16 measured polarisabilities (of hydrides, halides, three metallocenes and OsO4), ωB97M-V is off by a mean of 0.31 Å³ (3.6%), which passes the limit of 6% that was set beforehand, as do its trends. It had no case like this one, so this counts as unchecked."], "vertical_ionisation_energy_eV": {"ωB97M-V": 8.27, "PBE0-D3(BJ)": 8.23, "r²SCAN-D4": 8.13, "B2GP-PLYP-D3(BJ)": 8.29, "CCSD(T)": 8.26}, "Hartree–Fock_orbitals_[binding_eV,kinetic_eV,electrons]": [[8.6, 19.9, 2, "moved to the ionisation energy"], [8.7, 17.0, 2], [9.4, 18.9, 1], [10.4, 16.6, 1], [11.8, 74.8, 1], [12.2, 66.5, 2], [13.3, 72.5, 3], [14.2, 68.1, 1], [14.2, 76.8, 1], [22.6, 11.0, 2], [62.5, 65.1, 3], [66.8, 64.7, 3], [100.3, 43.2, 1], [103.7, 42.9, 1]], "BEB_cross_section_Å²": {"10 eV": 0.878, "12 eV": 2.27, "15 eV": 4.35, "20 eV": 7.07, "30 eV": 10.0, "50 eV": 11.6, "70 eV": 11.5, "100 eV": 10.8, "200 eV": 8.21, "500 eV": 4.73, "1000 eV": 2.85}, "its_peak": {"eV": 56, "Å²": 11.7}, "BEB_rate_coefficient_for_Maxwellian_electrons_m³_per_s": {"kT = 2 eV": {"value": 1.1e-15, "with_the_methods'_highest_and_lowest_ionisation_energies": [1.1e-15, 1.1e-15]}, "kT = 3 eV": {"value": 6.2e-15, "with_the_methods'_highest_and_lowest_ionisation_energies": [6.2e-15, 6.4e-15]}, "kT = 5 eV": {"value": 2.9e-14, "with_the_methods'_highest_and_lowest_ionisation_energies": [2.9e-14, 3e-14]}, "kT = 10 eV": {"value": 1.1e-13, "with_the_methods'_highest_and_lowest_ionisation_energies": [1.1e-13, 1.1e-13]}}, "on_G₀W₀'s_levels": {"G₀W₀_levels_[binding_eV,kinetic_eV,electrons,make-up]": [[8.4, 29.2, 2, "78% I 5p, 22% Rh 4d"], [8.6, 23.9, 2, "86% I 5p"], [9.3, 27.8, 1, "59% I 5p, 20% Rh 4d"], [9.9, 73.3, 1, "100% Rh 4d"], [10.3, 21.8, 1, "74% I 5p"], [10.4, 56.1, 2, "78% Rh 4d, 22% I 5p"], [10.9, 74.1, 1, "100% Rh 4d"], [11.1, 62.8, 2, "86% Rh 4d"], [11.7, 75.5, 1, "100% Rh 4d"], [11.8, 57.1, 1, "73% Rh 4d, 23% I 5p"], [19.8, 11.2, 2, "93% I 5s"], [56.0, 65.4, 3, "100% Rh 4p", "DFT's"], [57.7, 65.2, 3, "100% Rh 4p", "DFT's"], [90.2, 43.8, 2, "100% Rh 4s", "DFT's"]], "BEB_cross_section_Å²": {"10 eV": 0.744, "12 eV": 2.23, "15 eV": 4.57, "20 eV": 7.41, "30 eV": 10.7, "50 eV": 12.6, "70 eV": 12.6, "100 eV": 11.9, "200 eV": 9.14, "500 eV": 5.28, "1000 eV": 3.18}, "its_peak": {"eV": 60, "Å²": 12.7}, "BEB_rate_coefficient_for_Maxwellian_electrons_m³_per_s": {"kT = 2 eV": 1e-15, "kT = 3 eV": 6.3e-15, "kT = 5 eV": 3e-14, "kT = 10 eV": 1.2e-13}, "agreement": "Its first level, at 8.36 eV, is 2% below ωB97M-V's vertical ionisation energy without its spin–orbit shift. Its peak is 9% above that on Hartree–Fock's levels, and its rate at kT = 3 eV is 1% above theirs."}, "in_ωB97M-V": {"dipole_moment_D": 5.28, "mean_polarisability_Å³": "It has no value, since the dipole didn't change linearly with the field."}, "atoms_in_ωB97X-D3(BJ)_Å": "Rh 0.000 0.000 0.000; I -1.515 -1.972 -0.527", "notes_on_the_results": {"doubts": ["The spin–orbit shift, which is only rough for a transition metal's ions, is 0.27 eV for the vertical ionisation energy."]}, "run_times": ["ωB97X-D3(BJ) relaxations of a neutral species, with its vibrations, and its single points in four functionals and with spin–orbit coupling, and its ions at that structure, its Hartree–Fock orbitals and its dipole in small fields, in PySCF (2 atoms): 781 s on 4 vCPUs (AMD EPYC).", "ωB97X-D3(BJ) single points of a neutral and its cation, with the neutral's Hartree–Fock orbitals and G0W0 levels, in PySCF (2 atoms): 24 s on 4 vCPUs (AMD EPYC)."]}